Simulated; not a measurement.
{"defect": "a dangling bond on O, backed by two Al", "passivant": "F in place of the O", "place": "1.5 Å into the amorphous Al₂O₃ from interface 1, monolayer WSe₂ under amorphous Al₂O₃", "stack": "amorphous Al₂O₃ on monolayer WSe₂", "series": ["one dangling bond's passivants (at H216, a dangling bond on O, backed by two Al) in a stack of amorphous Al₂O₃ on monolayer WSe₂, by the passivant", "F in place of the O on the dangling bonds in a stack of amorphous Al₂O₃ on monolayer WSe₂"], "model": "The clean cell has 220 atoms and is 13.2 × 11.4 Å in the plane. It repeats 6 Å of monolayer WSe₂ and 13 Å of amorphous Al₂O₃, with no vacuum. The periodic stack alternates unstrained monolayer WSe₂ with amorphous Al₂O₃, whose outermost O atoms are 11 Å apart, across van der Waals gaps. The oxide's faces have 2.7 H atoms per nm², in six hydroxyl groups and one water molecule that is bound to Al. The oxide was melted and quenched alone, between flat walls, on the learned potential NEP89, and then annealed on the learned potential PET-MAD, while a restraint kept the film from polarising along the normal. This one was chosen from 8 that r²SCAN+rVV10 relaxed, by their energies, gaps, built-in fields and odd coordinations. r²SCAN+rVV10 aged it by keeping whichever of 126 local disturbances lowered it, and relaxed its atoms and its period. It is one model of many possible local structures.", "method": "Plane-wave PAW DFT in our DFT code, with waves that fade out about a cutoff of 510 eV and end at 561, the one k-point (¼, ¼, ¼) and 0.01 eV of Gaussian smearing. The meta-GGA r²SCAN and the screened hybrid HSE06 each relaxed all the atoms, at a fixed lattice. In this stack r²SCAN has rVV10 and HSE06 has D3(BJ), and the others have no dispersion. In the model that corrects for periodic images, the sheet has its bulk crystal's permittivities over one layer's spacing, and a further 0.6 Å of vacuum, with smoothed edges, parts it from the insulator on each side. That width was fitted to the far atoms' potentials in 58 charged states of such stacks with glasses, and in five with h-BN. The learned potential PET-MAD, which knows no charge, relaxed 11 starts of the bare defect and 13 with the passivant, and proposed their forms. Rough neutral single points, and then the relaxed states' orbitals, suggested which charges could be stable with the Fermi level between about -1.6 and 3.0 eV on HSE06's scale below. No charge past ±4 was tried, nor past ±2 in a cell that differs from the clean one only by an O atom or an added H. r²SCAN relaxed the likeliest forms, and any that were built by rule, with the charge +1, 0 or −1 when bare and 0 with the passivant. HSE06 relaxed the lowest of them, and further starts. Each charge's lowest state was then solved again with a free spin and a search for lower electronic states. A charge counts only if it stays at the defect, and its periodic images are removed by this study's own solution of Komsa and Pasquarello's model for layered dielectrics. The single points are only of the charges that HSE06 holds. So small a cell can't show a shallow level. A layer's band edges are calculated apart, in the same functional on a k-mesh, and lined up by the potential at its inner atoms. They are the bulk material's, and lack a thin layer's confinement, though a monolayer's are those of the lone sheet. A crystal's have r²SCAN's shift from spin–orbit coupling, which nothing else has, and a glass's lie in the tails of its bands. No energy has vibrations or temperature.", "known_errors": "Against 10 measured activation energies of H₂'s reaction with dangling bonds and of the H's loss, with zero-point terms, HSE06 was 0.35 eV off on average (16% of their size). That missed our marks, but beat predicting no change between like cases. The others' mean misses were: HISS 0.36 eV (17%), r²SCAN 0.39 eV (18%). At the Si and Ge of a channel, its barriers counted from H₂ in the gas were on average 0.33 eV too low (21%), and its energies to free an H atom 0.48 eV too high (18%). Some of the measured barriers count from H₂ dissolved in the oxide, which could move that first error by 0.1 eV (6%) either way. Those are all in Si, SiGe, SiC or SiO₂, and no other material's, passivant's or step's energy was checked. r²SCAN's anharmonic X–H stretches were on average 2.6% from 12 measured ones, some of them on free surfaces. That failed our check, as it did no better between like cases than predicting no change. Against 10 measured levels of dangling bonds at Si and SiC under SiO₂, HSE06 was 0.58 eV off on average (28% of the gap). That failed our check, as it did no better between like cases than predicting no change. On Si its +1/0 levels were on average 0.31 eV too low (28%), and its 0/−1 levels 0.13 eV too high (12%). On SiC those of a C adatom over a second-layer C, which may not be the measured centre, were 2.01 eV too high (62%). Against 46 measured levels of main-group defects in bulk crystals, placed in the middle of such stacks' channels, HSE06 gave a value for 43, and was 0.13 eV off on average (7% of the gap). That missed our marks, but beat predicting no change between like cases. Against 24 measured levels of transition metals placed likewise, HSE06 was 0.18 eV off on average (13% of the gap). That passed our check. Against 9 measured levels in insulators, which are less surely assigned, HSE06 gave a value for 7, and was 0.54 eV off on average (8% of the insulator's calculated gap), mostly too low. That missed our marks, but beat predicting no change between like cases. Against 36 measured valence offsets at insulators, HSE06 was 0.73 eV off on average (36% of their size), mostly too low. That missed our marks, but beat predicting no change between like cases. HSE06's isotropic hyperfine couplings were a median of 22% from 9 measured ones. That missed our marks, but beat predicting no change between like cases. A 4×4 k-mesh moved r²SCAN's formation energies of seven defects by up to 0.03 eV (about 1%) in a stack on Si that is 12 Å wide, and a Si vacancy's by 0.18 eV (about 5%) in one of 11 Å. The search for forms had one round unless the method says two, and it can miss a lower one, above all in a glass. After one round, a harder search put some charge over 0.1 eV lower in r²SCAN in 18 of 70 random defects, by 0.55 eV on average (19% of those formation energies) and up to 1.3. After two, a third round did so in 8 of 50 others, by 0.47 eV on average (23% of those formation energies) and up to 1.0. A state with fewer than two unpaired electrons had our DFT code's light search for lower electronic states, and its standard one lowered none of 180 such states. In 139 defects, VASP's r²SCAN levels on the same structures differed by 0.02 eV on average (0.8% of the first layer's HSE06 gap). In 73 cases drawn at random, a wider search from another seed found a passivated form over 0.1 eV lower in r²SCAN for 21, by up to 3.44 eV (74% of its binding energy). In 69 cases, VASP's r²SCAN binding energy on the same structures differed by 0.03 eV on average (0.5%).", "notes": ["Bare: In HSE06's charge 0 the whole sheet has slid along the film, as only so small a cell allows. That is in its energy.", "Bare: The defect may have further levels in its own layer's wider gap, since a charge whose orbital lies in the bands of monolayer WSe₂ can't be kept on it here.", "Bare: At a level outside the gap of monolayer WSe₂, one of the two charges would in time give its carrier to those bands. It stays at the defect here, since this thin cell's gap is wider or its own atoms hold it.", "With the passivant: No other charge was run, as no form had an orbital at the defect that could take one in that range. This cell can't show a shallow level.", "With the passivant: The defect may have further levels in its own layer's wider gap, since a charge whose orbital lies in the bands of monolayer WSe₂ can't be kept on it here."], "conventions": "Edges, levels and orbitals count from each functional's own valence edge of monolayer WSe₂, where that layer comes nearest to the bare defect. A built-in field makes that edge vary with depth, which moves any energy that changes the charge. A binding energy is what it takes to remove the passivant, and a reaction energy is negative where passivation gives energy off. An energy at an edge or at mid-gap has the Fermi level there in monolayer WSe₂, and each defect in its lowest held charge. Atoms keep their numbers in the clean stack, added ones follow those, and z runs across the layers. Each near atom is at its periodic image nearest the defect, so a bond may cross the cell's edge. An IAO charge is an atom's charge in our DFT code's intrinsic atomic orbitals.", "band_edges_eV": {"HSE06": {"monolayer WSe₂": {"valence": 0.0, "conduction": 1.75}, "amorphous Al₂O₃": {"valence": -2.39, "conduction": 3.05}}, "HISS": {"monolayer WSe₂": {"valence": 0.0, "conduction": 1.82}, "amorphous Al₂O₃": {"valence": -2.99, "conduction": 3.52}}, "TASK": {"monolayer WSe₂": {"valence": 0.0, "conduction": 1.49}, "amorphous Al₂O₃": {"valence": -1.87, "conduction": 4.24}}, "r²SCAN": {"monolayer WSe₂": {"valence": 0.0, "conduction": 1.41}, "amorphous Al₂O₃": {"valence": -1.73, "conduction": 2.56}}}, "reaction_energy_at_mid-gap_eV": {"exchanging atoms with F₂ molecules and O₂ molecules": {"HSE06": -2.23, "HISS": -2.43, "r²SCAN": -2.16}}, "effect on the gap of monolayer WSe₂": {"bare, it has the charge −1 across the gap, as a fixed charge or an ionised acceptor; with the passivant, it is neutral across the gap": ["HSE06", "HISS", "r²SCAN"]}, "lowest_held_charges_as_the_Fermi_level_rises_through_that_gap": {"bare": {"HSE06": ["−1"], "HISS": ["−1"], "TASK": ["−1"], "r²SCAN": ["−1"]}, "passivated": {"HSE06": ["0"], "HISS": ["0"], "r²SCAN": ["0"]}}, "charge_transition_levels_eV": {"bare": {"0/−1": {"HSE06": -0.33, "HISS": -0.29, "TASK": -0.89, "r²SCAN": -0.49}}, "passivated": "No deep level was found."}, "agreement_of_the_functionals": {"all_give_the_reaction_with_the_elements_one_sign": true, "all_give_one_effect_on_the_gap": true}, "bare_at_mid-gap_in_HSE06": [{"charge": "−1", "net_spin_moment_mu_B": 0, "atoms": [{"atom": "O157", "bonds_angstrom": {"Al73": 1.716, "Al63": 1.74}, "bond_angles_degrees": [115.7], "iao_charge": -0.98, "iao_charge_in_the_clean_stack": -0.79}, {"atom": "Al51", "bonds_angstrom": {"O141": 1.762, "O194": 1.787, "O132": 1.815, "O175": 1.848}, "bond_angles_degrees": [93.2, 97.9, 102.1, 111.3, 115.3, 135.6], "iao_charge": 1.36, "iao_charge_in_the_clean_stack": 1.37}, {"atom": "O172", "bonds_angstrom": {"Al90": 1.709, "Al86": 1.761}, "bond_angles_degrees": [115.2], "iao_charge": -0.93, "iao_charge_in_the_clean_stack": -0.89}, {"atom": "Al63", "bonds_angstrom": {"O157": 1.74, "O182": 1.773, "O176": 1.873, "O156": 1.892}, "bond_angles_degrees": [88.0, 88.5, 104.7, 111.4, 126.0, 140.8], "iao_charge": 1.33, "iao_charge_in_the_clean_stack": 1.33}, {"atom": "O152", "bonds_angstrom": {"Al74": 1.771, "Al96": 1.783, "Al59": 1.904}, "bond_angles_degrees": [90.4, 99.6, 126.2], "iao_charge": -0.9, "iao_charge_in_the_clean_stack": -0.87}, {"atom": "Al73", "bonds_angstrom": {"O180": 1.706, "O157": 1.716, "O128": 1.864, "O167": 1.955}, "bond_angles_degrees": [93.1, 103.5, 104.0, 109.2, 114.0, 128.9], "iao_charge": 1.31, "iao_charge_in_the_clean_stack": 1.32}, {"atom": "O176", "bonds_angstrom": {"Al98": 1.759, "Al74": 1.808, "Al63": 1.873}, "bond_angles_degrees": [114.7, 117.8, 122.4], "iao_charge": -0.91, "iao_charge_in_the_clean_stack": -0.89}], "new_bonds_angstrom": {"Al51–O175": 1.85, "Al106–O156": 2.09}, "broken_bonds_angstrom": {"Al51–O172": 2.59, "Al63–O152": 2.73, "Al73–O176": 2.49}, "largest_move_of_a_host_atom_angstrom": {"within 5 Å": 0.82, "beyond": 0.99}, "localised_orbitals": [{"eV": -1.36, "spin": "both", "filling": 1.0, "share_on_the_near_atoms": 0.56, "largest_shares": {"O157": 0.35, "O182": 0.06, "Se34": 0.06}}, {"eV": -1.32, "spin": "both", "filling": 1.0, "share_on_the_near_atoms": 0.52, "largest_shares": {"O157": 0.28, "O176": 0.11, "Se43": 0.05, "Se34": 0.04}}], "included_correction_for_periodic_images_eV": 0.11}], "passivated_in_HSE06": [{"charge": "0", "net_spin_moment_mu_B": 0, "atoms": [{"atom": "F221", "bonds_angstrom": {"Al73": 1.809, "Al63": 1.86}, "bond_angles_degrees": [108.4], "iao_charge": -0.51}], "new_bonds_angstrom": {"Al63–F221": 1.86, "Al73–F221": 1.81}, "largest_move_of_a_host_atom_angstrom": {"within 5 Å": 0.05, "beyond": 0.05}, "included_correction_for_periodic_images_eV": 0.0, "near_atoms_angstrom": {"F221": [0.0, 0.0, 0.0], "Al73": [-1.5, -0.55, 0.85], "Al63": [1.47, -0.74, 0.87], "O176": [-0.14, -1.78, 1.54], "O182": [2.56, 0.52, 0.37], "O180": [-2.56, 0.61, 0.17], "O152": [1.18, 0.0, 2.67], "O156": [2.21, -2.23, 0.37], "O128": [-2.37, -2.11, 0.33], "O167": [-1.85, -0.49, 2.68], "O170": [0.34, 2.72, 1.92], "Se43": [1.14, 1.07, -3.01], "Al74": [-0.22, -1.06, 3.27], "Se33": [-0.52, -1.8, -3.02], "Al98": [-1.19, -3.17, 1.12], "H213": [-1.98, 3.03, -0.25], "Se36": [-2.17, 1.07, -3.06]}}], "run_times": ["r²SCAN relaxation in our DFT code, 9 runs (219 to 220 atoms): 133 to 1,052 s each on 16 vCPUs (AMD EPYC, Intel Xeon).", "search of the defect's forms with the learned potential PET-MAD, 2 runs (219 atoms): 198 to 220 s each on 16 vCPUs (AMD EPYC, Intel Xeon).", "r²SCAN single point with a search for lower states in our DFT code, 3 runs (219 to 220 atoms): 331 to 434 s each on 16 vCPUs (AMD EPYC, Intel Xeon, Intel Xeon 6975P-C).", "r²SCAN rough single points on the proposed forms in our DFT code, 4 runs (219 atoms): 32 to 206 s each on 16 vCPUs (AMD EPYC 9755).", "HSE06 relaxation in our DFT code (220 atoms): 34 s on one H200.", "HSE06 single point with a search for lower states in our DFT code (220 atoms): 45 s on one H200.", "HSE06 relaxation in our DFT code, 3 runs (219 atoms): 711 to 4,058 s each on 16 vCPUs (AMD EPYC, Intel Xeon, Intel Xeon Platinum 8259CL).", "HSE06 single point with a search for lower states in our DFT code, 2 runs (219 atoms): 629 to 727 s each on 32 vCPUs (AMD EPYC).", "HISS single point with a search for lower states in our DFT code, 2 runs (219 atoms): 803 to 1,052 s each on 32 vCPUs (AMD EPYC).", "HISS single point with a search for lower states in our DFT code, 2 runs (219 to 220 atoms): 62 to 72 s each on one H100.", "TASK single point with a search for lower states in our DFT code, 3 runs (219 to 220 atoms): 304 to 1,025 s each on 16 vCPUs (AMD EPYC, Intel Xeon).", "r²SCAN relaxation in our DFT code, 2 runs (219 atoms): 15 to 18 s each on one H100.", "r²SCAN single point with a search for lower states in our DFT code (219 atoms): 20 s on one H100.", "HSE06 relaxation in our DFT code (219 atoms): 26 s on one H100.", "HSE06 single point with a search for lower states in our DFT code (219 atoms): 41 s on one H100."]}